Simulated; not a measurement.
{"material": "amorphous SiO₂/largely crystalline HfO₂ with an oxide layer of 75% Lu and 25% Ga", "family": "dipole layers between amorphous silica and largely crystalline hafnia", "design": {"dopant": "Ga", "codopant": "Lu", "share": 75}, "added_cations_1e14_per_cm2": {"Ga": 1.81, "Lu": 5.44}, "method": "Learned potentials made this structure. NEP89 quenched the two films, and PET-MAD relaxed them, and then, with every mass set to 25 u, melted the middle of the stack at 5000 K, held it at 3200 K for 4.5 ps, cooled it to 1400 K in 9 ps and then to 100 K, and relaxed it. r²SCAN at 500 eV (PAW, Γ point, dipole correction) then relaxed it for up to 12 steps, towards 0.12 eV/Å. Atoms tagged 0 stayed where the potentials put them, and those tagged 2 moved as one body. The undoped stacks' and crystalline oxides' values were calculated beforehand in the DFT code, with the same PAW files. A threshold shift is the vacuum step of a blank, which is the same stack with a layer of HfO₂, less this stack's.", "check_against_measurements": "This method missed its check: for six elements, differences between mean shifts were 0.32 V off, where 0.25 was allowed and predicting no change gives 0.44. That supports a large change's direction, and not its size. The other quantities are unchecked. No measured shift was compared for Ga. No measured shift was compared for Lu.", "limits": "There is no silicon channel, gate metal or fixed charge, and the layer was put at the interface by hand. The potentials have no explicit long-range electrostatics. PET-MAD's energies favour large dipoles more than r²SCAN's do, so it probably exaggerates differences between layers. The slab's free faces can set its gap. The melt's height is fixed by an assumed volume for each oxide, which the added thickness mostly repeats.", "note": "This is one small glass. Its step scatters from glass to glass by 0.6 to 1.2 V, depending on the layer, so only the mean of many is a prediction. A state's shares are as the DFT code divides it among the atoms, and another division would give other shares.", "zero_of_the_shifts": "The blank only adds HfO₂ to HfO₂, which should shift nothing, yet its vacuum step lies 0.26 ± 0.05 V from that of the stack with no layer, for an unknown cause. So the zero of these shifts is unsure by about that much, and those from the blank were mostly more negative than the measured ones. This layer's mean shift is negative from the blank and positive from the stack with no layer, so the calculation doesn't show which way it moves a threshold.", "threshold_shift_of_all_cells_V": {"mean": -0.138, "standard_error": 0.07, "cells": 128, "mean_from_the_stack_with_no_layer": 0.127}, "r2SCAN": {"vacuum_step_hafnia_less_silica_eV": -1.81, "slab_gap_eV": 4.039, "highest_filled_state_shares": {"O": 0.9, "Si": 0.02, "Hf": 0.0, "Lu": 0.07, "Ga": 0.01}, "lowest_empty_state_shares": {"O": 0.42, "Si": 0.0, "Hf": 0.57, "Lu": 0.0, "Ga": 0.0}, "threshold_shift_V": 0.019, "largest_force_left_eV_per_angstrom": 0.106, "dopants": {"Ga": {"effective_coordination_number": 3.92, "oxygen_bond_angstrom": 1.859, "share_of_its_oxygens_on_Si": 0.38, "share_of_its_oxygens_on_Hf": 0.62}, "Lu": {"effective_coordination_number": 5.14, "oxygen_bond_angstrom": 2.204, "share_of_its_oxygens_on_Si": 0.5, "share_of_its_oxygens_on_Hf": 0.62}}, "Si_O_Si_bridges": 40, "oxygens_on_one_Si": 16, "O_O_bonds": 0}, "structure_from_the_learned_potentials": {"cell_angstrom": [10.5, 10.5, 29.0], "elements": "O O Si O Si O Si O O O O Si O Si O O Si O O O O O O Si O O O O Si O O O Si Si Si O O Si O O Si O Si O O Si Si O O Si O Si Si O Si Si O O O O O O O O O O O Si O O Si Si Hf O O Hf O Hf Hf O O O O O O Hf O Hf O O O O O Hf Hf O Hf Hf O O Hf Hf O O Hf Hf Hf O O Hf O Hf O O O O O O Hf Hf O O O Hf O Hf O O O O O O O O O O O O Hf O O O Hf Hf Lu O O Lu O O Lu O Lu O Ga O O Ga O Lu Lu O O O", "tags": "11100011000100101010111111001111011110100100110001010000101110011011010122222211221222221121222212211121121121211122221212121121112111112112112111111111111111111111", "positions_angstrom": [[7.102, 2.916, 10.488], [3.628, 5.33, 10.036], [6.676, 1.04, 16.607], [10.055, 2.446, 9.002], [4.059, 4.326, 6.052], [10.076, 6.903, 7.844], [0.64, 6.362, 11.217], [5.219, 9.314, 12.265], [9.13, 8.247, 5.965], [6.52, 6.773, 7.807], [8.006, 0.011, 5.897], [4.657, 9.318, 10.734], [5.602, 4.932, 5.986], [1.937, 6.441, 5.744], [1.089, 7.161, 9.826], [5.473, 0.71, 6.634], [6.489, 3.048, 12.021], [7.048, 4.171, 8.039], [6.379, 1.706, 12.917], [9.766, 10.467, 7.75], [9.024, 0.258, 10.108], [5.454, 8.246, 9.813], [0.526, 9.794, 11.65], [3.443, 1.318, 9.514], [3.646, 2.901, 9.706], [9.569, 6.788, 11.654], [3.003, 5.303, 5.206], [2.064, 6.485, 7.369], [9.539, 10.493, 11.596], [2.97, 1.573, 15.088], [1.368, 4.152, 8.823], [7.184, 7.181, 12.336], [3.913, 1.186, 6.478], [8.33, 7.837, 11.421], [7.378, 4.265, 9.613], [4.663, 0.344, 10.039], [7.637, 3.925, 12.825], [9.46, 9.825, 6.26], [6.349, 5.372, 10.271], [7.665, 1.368, 8.092], [1.809, 9.397, 6.001], [8.061, 7.843, 9.83], [6.841, 5.403, 6.983], [6.835, 9.361, 8.01], [8.587, 9.274, 12.092], [10.449, 3.942, 9.625], [6.793, 7.977, 8.866], [0.389, 10.054, 5.476], [3.007, 0.001, 5.769], [2.07, 10.2, 11.483], [3.948, 2.685, 5.76], [2.996, 4.234, 9.016], [1.074, 7.456, 8.204], [0.328, 6.162, 5.439], [9.141, 1.09, 8.766], [9.542, 6.713, 6.317], [5.08, 3.854, 11.907], [3.537, 4.511, 7.532], [0.475, 4.71, 11.02], [3.044, 9.033, 10.897], [5.448, 1.304, 15.68], [3.166, 1.264, 7.924], [1.465, 8.93, 7.564], [8.966, 4.663, 9.604], [1.503, 6.703, 12.51], [2.218, 7.992, 5.239], [9.437, 1.333, 12.4], [2.935, 2.443, 16.451], [8.254, 5.712, 6.204], [2.14, 0.917, 10.401], [6.946, 0.243, 7.14], [4.886, 5.273, 11.082], [9.889, 8.846, 23.357], [2.885, 2.348, 21.788], [8.134, 4.752, 23.784], [8.138, 0.938, 22.268], [9.883, 2.351, 21.785], [4.636, 0.938, 22.272], [1.322, 9.284, 17.444], [3.002, 8.876, 18.418], [2.886, 7.596, 21.772], [1.137, 9.99, 23.789], [1.39, 2.998, 16.725], [8.14, 9.995, 23.789], [9.887, 5.069, 21.969], [6.388, 8.847, 23.361], [6.386, 10.323, 21.979], [1.139, 6.184, 22.252], [8.328, 6.317, 20.163], [7.933, 0.978, 20.2], [4.634, 9.994, 23.794], [1.223, 1.046, 20.205], [9.892, 7.597, 21.769], [2.888, 3.602, 23.37], [6.386, 3.605, 23.365], [8.135, 2.309, 23.741], [2.907, 7.339, 19.609], [9.885, 3.603, 23.367], [9.888, 10.323, 21.973], [8.511, 9.225, 19.414], [9.606, 6.013, 16.323], [6.628, 10.142, 19.236], [4.638, 2.307, 23.745], [8.24, 6.977, 17.623], [6.14, 2.695, 19.766], [1.137, 0.937, 22.267], [9.734, 7.583, 19.282], [1.483, 3.676, 19.495], [1.137, 7.548, 23.727], [9.612, 3.957, 19.811], [1.137, 4.746, 23.785], [9.921, 0.344, 19.531], [0.562, 9.11, 19.483], [3.604, 3.948, 16.591], [6.387, 5.07, 21.964], [8.14, 7.554, 23.723], [6.382, 2.349, 21.784], [2.889, 5.067, 21.971], [1.65, 4.757, 17.755], [8.138, 6.187, 22.25], [0.004, 0.303, 17.566], [4.638, 4.751, 23.785], [9.813, 7.007, 14.641], [2.887, 8.845, 23.359], [0.027, 1.443, 14.804], [6.459, 6.372, 19.223], [1.133, 2.304, 23.742], [4.634, 6.363, 20.139], [6.032, 8.266, 18.852], [7.6, 4.047, 19.538], [6.389, 7.6, 21.771], [1.62, 9.314, 15.389], [4.428, 3.536, 19.604], [3.858, 6.723, 14.966], [9.041, 4.33, 15.302], [10.102, 4.943, 18.141], [4.64, 7.553, 23.723], [6.462, 1.608, 18.13], [2.875, 2.216, 19.656], [2.887, 10.321, 21.976], [8.015, 1.61, 15.922], [5.745, 6.028, 17.376], [4.637, 6.186, 22.25], [5.469, 7.535, 13.551], [9.932, 2.222, 16.686], [9.62, 2.313, 18.836], [6.956, 10.006, 17.172], [6.536, 7.966, 16.521], [1.122, 5.65, 16.006], [3.038, 6.165, 17.946], [8.359, 5.804, 13.557], [1.091, 6.464, 20.01], [1.602, 7.165, 14.525], [6.825, 6.652, 14.804], [4.187, 5.718, 16.459], [2.609, 0.145, 12.974], [5.485, 9.085, 14.861], [1.53, 0.5, 14.498], [3.178, 1.551, 17.784], [4.832, 0.428, 13.893], [8.577, 2.307, 13.952], [4.909, 0.889, 20.128], [4.614, 6.411, 12.153], [0.223, 7.642, 17.432]]}, "structure_after_r2SCAN": {"cell_angstrom": [10.5, 10.5, 29.0], "elements": "O O Si O Si O Si O O O O Si O Si O O Si O O O O O O Si O O O O Si O O O Si Si Si O O Si O O Si O Si O O Si Si O O Si O Si Si O Si Si O O O O O O O O O O O Si O O Si Si Hf O O Hf O Hf Hf O O O O O O Hf O Hf O O O O O Hf Hf O Hf Hf O O Hf Hf O O Hf Hf Hf O O Hf O Hf O O O O O O Hf Hf O O O Hf O Hf O O O O O O O O O O O O Hf O O O Hf Hf Lu O O Lu O O Lu O Lu O Ga O O Ga O Lu Lu O O O", "tags": "11100011000100101010111111001111011110100100110001010000101110011011010122222211221222221121222212211121121121211122221212121121112111112112112111111111111111111111", "positions_angstrom": [[7.217, 2.975, 10.503], [3.695, 5.316, 10.068], [7.07, 1.15, 16.536], [10.055, 2.446, 9.002], [4.059, 4.326, 6.052], [10.076, 6.903, 7.844], [0.723, 6.325, 11.187], [5.326, 9.353, 12.242], [9.13, 8.247, 5.965], [6.52, 6.773, 7.807], [8.006, 0.011, 5.897], [4.719, 9.332, 10.727], [5.602, 4.932, 5.986], [1.937, 6.441, 5.744], [1.139, 7.141, 9.811], [5.473, 0.71, 6.634], [6.656, 3.141, 12.046], [7.048, 4.171, 8.039], [6.598, 1.785, 12.922], [9.766, 10.467, 7.75], [9.021, 0.25, 10.102], [5.484, 8.23, 9.824], [0.611, 9.727, 11.548], [3.498, 1.322, 9.498], [3.747, 2.896, 9.704], [9.674, 6.794, 11.627], [3.003, 5.303, 5.206], [2.064, 6.485, 7.369], [9.634, 10.445, 11.544], [3.323, 1.572, 14.997], [1.434, 4.113, 8.852], [7.308, 7.137, 12.294], [3.913, 1.186, 6.478], [8.419, 7.816, 11.364], [7.441, 4.308, 9.594], [4.717, 0.345, 10.016], [7.836, 4.015, 12.817], [9.46, 9.825, 6.26], [6.411, 5.415, 10.249], [7.665, 1.368, 8.092], [1.809, 9.397, 6.001], [8.103, 7.844, 9.789], [6.841, 5.403, 6.983], [6.835, 9.361, 8.01], [8.682, 9.24, 12.069], [10.489, 3.933, 9.608], [6.793, 7.977, 8.866], [0.389, 10.054, 5.476], [3.007, 0.001, 5.769], [2.143, 10.192, 11.424], [3.948, 2.685, 5.76], [3.062, 4.224, 9.037], [1.074, 7.456, 8.204], [0.328, 6.162, 5.439], [9.141, 1.09, 8.766], [9.542, 6.713, 6.317], [5.23, 3.926, 11.968], [3.537, 4.511, 7.532], [0.501, 4.681, 11.02], [3.118, 9.018, 10.867], [5.792, 1.379, 15.664], [3.166, 1.264, 7.924], [1.465, 8.93, 7.564], [9.029, 4.7, 9.534], [1.625, 6.643, 12.454], [2.218, 7.992, 5.239], [9.62, 1.277, 12.363], [3.376, 2.493, 16.335], [8.254, 5.712, 6.204], [2.185, 0.917, 10.358], [6.946, 0.243, 7.14], [4.975, 5.317, 11.098], [10.466, 9.024, 23.28], [3.463, 2.527, 21.711], [8.712, 4.931, 23.706], [8.715, 1.116, 22.191], [10.461, 2.529, 21.708], [5.214, 1.116, 22.194], [1.791, 9.39, 17.349], [3.5, 8.894, 18.246], [3.463, 7.774, 21.694], [1.714, 10.168, 23.712], [1.83, 3.057, 16.593], [8.718, 10.173, 23.712], [10.465, 5.247, 21.892], [6.965, 9.025, 23.284], [6.963, 10.501, 21.902], [1.716, 6.362, 22.174], [8.897, 6.469, 20.104], [8.484, 1.155, 20.122], [5.211, 10.172, 23.717], [1.787, 1.207, 20.13], [10.47, 7.775, 21.692], [3.465, 3.78, 23.292], [6.964, 3.783, 23.288], [8.712, 2.487, 23.663], [3.462, 7.407, 19.496], [10.463, 3.781, 23.29], [10.466, 10.501, 21.896], [9.056, 9.391, 19.337], [9.997, 6.111, 16.299], [7.171, 10.271, 19.172], [5.216, 2.485, 23.668], [8.64, 7.074, 17.59], [6.734, 2.842, 19.683], [1.714, 1.116, 22.19], [10.282, 7.743, 19.239], [2.052, 3.821, 19.38], [1.714, 7.726, 23.65], [10.184, 4.122, 19.762], [1.715, 4.925, 23.708], [10.483, 0.514, 19.441], [1.106, 9.276, 19.391], [4.045, 4.007, 16.427], [6.964, 5.248, 21.886], [8.717, 7.732, 23.645], [6.96, 2.527, 21.707], [3.466, 5.245, 21.894], [2.119, 4.817, 17.587], [8.715, 6.365, 22.172], [0.495, 0.448, 17.472], [5.216, 4.929, 23.708], [10.106, 7.105, 14.617], [3.464, 9.023, 23.282], [0.351, 1.597, 14.712], [7.038, 6.496, 19.114], [1.71, 2.482, 23.665], [5.207, 6.501, 20.058], [6.56, 8.41, 18.812], [8.16, 4.217, 19.445], [6.966, 7.778, 21.693], [1.939, 9.389, 15.294], [5.012, 3.658, 19.491], [4.167, 6.78, 14.91], [9.401, 4.426, 15.301], [10.614, 5.105, 18.093], [5.218, 7.731, 23.645], [6.989, 1.753, 18.05], [3.45, 2.365, 19.569], [3.464, 10.499, 21.898], [8.391, 1.715, 15.822], [6.171, 6.152, 17.315], [5.215, 6.364, 22.173], [5.666, 7.585, 13.521], [10.317, 2.377, 16.599], [10.179, 2.487, 18.777], [7.384, 10.124, 17.089], [6.896, 8.107, 16.453], [1.498, 5.754, 15.908], [3.512, 6.192, 17.863], [8.603, 5.886, 13.572], [1.63, 6.622, 19.971], [1.885, 7.24, 14.415], [7.076, 6.747, 14.774], [4.652, 5.782, 16.368], [2.734, 0.164, 12.877], [5.774, 9.152, 14.831], [1.794, 0.581, 14.422], [3.629, 1.654, 17.7], [5.089, 0.482, 13.882], [8.877, 2.399, 13.863], [5.47, 1.035, 20.062], [4.719, 6.492, 12.139], [0.652, 7.776, 17.362]]}, "run_times": ["melt and quench of 2 cells with the learned potential PET-MAD, 64 runs (164 atoms): 2,304 to 6,166 s each on 4 vCPUs (AMD EPYC, Intel Xeon).", "r²SCAN relaxation, 128 runs (164 atoms): 111 to 1,505 s each on 16 vCPUs (AMD EPYC, Intel Xeon).", "HSE06 single point, 4 runs (164 atoms): 470 to 1,416 s each on 16 vCPUs (AMD EPYC, Intel Xeon)."]}